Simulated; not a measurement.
{"formula": "ScMnSn", "space_group": "P-62m", "property": "Mössbauer parameters", "of": {"nucleus": "119Sn"}, "method": {"name": "r²SCAN", "program": "dft", "known_error": "In our tests its isomer shifts missed 27 measured ones by 0.12 mm/s on average, and its splittings were typically a quarter off, and too large for tin(II)."}, "notes": ["The parameters are for atoms at rest. Velocities are for the γ ray of 23.87 keV. The splitting has the sign of eQVzz, for the excited level's tabulated quadrupole moment Q of −132 mb (Stone, IAEA, INDC(NDS)-0833, 2021). A site's number counts its element's sites in the structure's order.", "The hyperfine field rests on the calculated magnetic order, leaves out its orbital and dipolar parts, and isn't given as a value. At Sb in Pd₂MnSb it was 15% too large (Phys. Rev. C 13, OSTI 7362589).", "The isomer shift is against CaSnO₃ or SnO₂, from the density at the nucleus by a straight line that is fitted to the measured shifts of 27 sites. How well it ranks similar crystals hasn't been tested.", "Spin–orbit coupling is left out, which can move the gradients at and beside Sn. In our tests it moved some heavy elements' by next to nothing, and Bi's in Bi₂Se₃ by over half.", "The gradients are those of the magnetic state, whose order, uneven filling of the orbitals or slight distortion can give a site a gradient or an asymmetry that the structure's symmetry forbids.", "A range runs over a site's atoms, which the magnetic state makes differ.", "The remaining notes are on the crystal's structure and ground state.", "r²SCAN can give a metal moments that are too large, or that the real one lacks, and can choose the wrong order.", "r²SCAN's large moments on Mn made several metals' volumes over 5% too large in our tests."], "caution": "The crystal's structure or ground state is in some doubt; see the notes after the results.", "values": {"sites": {"Sn1": {"isomer_shift_mm_per_s": 1.61, "quadrupole_splitting_mm_per_s": 0.6, "Vzz_1e21_V_per_m2": -7.2, "asymmetry": 0.05, "Vzz_axis": "along c", "contact_hyperfine_field_T": null}, "Sn2": {"isomer_shift_mm_per_s": 1.69, "quadrupole_splitting_mm_per_s": {"from": -0.31, "to": 0.36}, "Vzz_1e21_V_per_m2": {"from": -4.01, "to": 3.42}, "asymmetry": {"from": 0.75, "to": 0.79}, "contact_hyperfine_field_T": null}}, "mean_isomer_shift_mm_per_s": 1.66}, "structure": {"cell": {"a": 7.042, "c": 4.302}, "sites": [["Sc", "3f", 0.429, 0, 0], ["Mn", "3g", 0.763, 0, 0.5], ["Sn", "1a", 0, 0, 0], ["Sn", "2d", "1/3", "2/3", 0.5]], "relaxed_in": "r²SCAN", "starting_structure": "a calculated one from the Open Quantum Materials Database"}, "ground_state": {"method": "r²SCAN", "program": "dft", "energy_above_hull_meV_per_atom": 8, "magnetic_order": "antiferromagnetic"}, "notes_on_the_results": {"notes": ["At Sn1 the calculation gives a contact hyperfine field of size 1.4 T.", "At Sn2 the calculation gives a contact hyperfine field of size 3.8 to 7.2 T.", "By Löwdin's projections, Sn1's valence shell holds 1.47 s and 3.71 p electrons, of which the p orbital along the axis of Vzz holds 1.27 electrons, and the two across it 1.22 each on average; Sn2's valence shell holds 1.45 s and 3.64 p electrons, of which the p orbital along the axis of Vzz holds 1.23 electrons, and the two across it 1.21 each on average. These counts move charge from anions to cations, so they compare only between sites with like neighbours, and to about 0.03 electron. In our tests an imbalance of under 0.2 electron followed the gradient poorly. In a few test crystals an s electron was worth about +3.6 mm/s of shift, and a p electron −0.4.", "The remaining notes are on the crystal's structure and ground state.", "The crystal lies 8 meV per atom above another structure of this formula, one built by analogy with a form of ScNiSn, in space group Pnma.", "A non-collinear magnetic order, of which none was calculated, is likely to be lower.", "In its magnetic order, a distortion strains the crystal by up to 0.4% and shifts atoms by up to 0.05 Å, which is averaged out in the structure that is given."]}, "run_times": {"this_property": ["r²SCAN single point with electric field gradients, 2 runs (18 atoms, spin-polarised): 2.8 min (240 k-points) and 7.0 min (504 k-points) on 16 vCPUs (Intel Xeon).", "r²SCAN single point (18 atoms, 288 k-points, spin-polarised): 4.9 min on 16 vCPUs (Intel Xeon).", "Together these used 3.9 vCPU-hours."]}}